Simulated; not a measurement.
{"formula": "In5As3S3", "space_group": "Pmm2", "property": "surface energy and band edges", "of": {"face": "(0 1 0)", "terminations": ["InAs, with InAs at 2.21 Å and InS at 4.32 Å beneath it as cut", "InAs, with InS at 2.12 Å beneath it as cut"]}, "method": {"name": "r²SCAN+rVV10 on a slab, with HSE06 for the band edges that are marked so", "program": "dft", "known_error": "In our tests on ten faces, ionisation energies were on average 0.4 eV off in HSE06 and 0.8 in r²SCAN, and up to 1.1 and 1.7 too low (MgO), and seven faces' affinities 0.3 and 0.4 eV off on average, and up to 0.9 and 1.2; the surface energy is untested."}, "notes": ["The cut breaks 8.1 In–As (2.61 to 2.63 Å) bonds per nm², for the two new faces together.", "The slab's two sides differ, so its energy and stress are their means, and any pair of numbers is in the order of the terminations.", "The slab is bare and stoichiometric. A learned potential (PET-OMat) chose its cut and starting positions, from which r²SCAN+rVV10 relaxed it, with its middle held. A reconstruction may have been missed."], "caution": "Some of these results are doubtful; see the notes after them.", "values": {"mean_surface_energy_J_per_m2": 0.67, "ionisation_energy_eV": [4.96, 5.3], "electron_affinity_eV": [4.32, 4.65], "ionisation_energy_hse06_eV": [5.09, 5.44], "electron_affinity_hse06_eV": [4.09, 4.44], "mean_tensile_surface_stress_averaged_over_directions_N_per_m": 0.3, "outer_atoms_move_out_from_slab_middle_A": [{"In": -0.44, "As": 0.27}, {"As": 0.17, "In": -0.82}]}, "structure": {"cell": {"a": 4.167, "b": 12.451, "c": 5.933}, "sites": [["In", "1a", 0, 0, 0], ["In", "2g", 0, 0.3485, 0.0274], ["In", "2h", 0.5, 0.1768, 0.5052], ["As", "1c", 0.5, 0, 0.2634], ["As", "2g", 0, 0.1779, 0.7669], ["S", "1b", 0, 0.5, 0.7775], ["S", "2h", 0.5, 0.3461, 0.2776]], "relaxed_in": "r²SCAN+rVV10", "starting_structure": "a calculated one, made by putting other elements into a structure from the Materials Project or the Crystallography Open Database and relaxing it with the learned potential PET-OMat", "slab": {"atoms": 22, "thickness_A": 24.9, "surface_cell": {"a": 4.17, "b": 5.93, "gamma": 90.0}}}, "ground_state": {"method": "r²SCAN+rVV10", "program": "dft", "energy_above_hull_meV_per_atom": 55, "magnetic_order": "none"}, "notes_on_the_results": {"notes": ["Relaxing moves In atoms by up to 1.1 Å, so the values are of a face that has rearranged, and may no longer end as it was cut.", "The remaining notes are on the crystal's structure and ground state.", "At its size, the gap in r²SCAN+rVV10 is typically 20 to 40% too narrow, by our tests, and can be under half the real one."]}, "run_times": {"this_property": ["The learned potential PET-OMat, first guess at the structure, which DFT may not use (11 atoms): 7 s on 4 vCPUs (Intel Xeon).", "The learned potential PET-OMat, screening and relaxations of candidate slabs, 5 runs (at most 128 atoms): from 42 s (1 face) to 7.1 min (13 faces) on 16 vCPUs, summing to 13 min.", "r²SCAN+rVV10 single point, 25 runs: from 16 s (22 atoms, 35 k-points, cell with vacuum) to 4.5 min (55 atoms, 50 k-points, cell with vacuum) on 16 vCPUs (AMD EPYC), summing to 43 min.", "r²SCAN+rVV10 single point, 2 runs (11 atoms): 11 s (12 k-points, cell with vacuum) and 25 s (135 k-points) on 4 vCPUs (AMD EPYC).", "r²SCAN+rVV10 single point, 4 runs: from 11 s (11 atoms, 105 k-points) to 45 s (22 atoms, 81 k-points) on 4 vCPUs, summing to 1.9 min.", "r²SCAN+rVV10 relaxation in a fixed cell (11 atoms, 24 k-points, cell with vacuum, 6 steps): 31 s on 4 vCPUs (AMD EPYC).", "r²SCAN+rVV10 relaxation in a fixed cell, 3 runs (cell with vacuum): from 29 s (22 atoms, 24 k-points, 5 steps) to 4.4 min (110 atoms, 4 k-points, 9 steps) on 16 vCPUs (AMD EPYC), summing to 6.3 min.", "r²SCAN+rVV10 single point with band energies, 2 runs (cell with vacuum): 36 s (22 atoms, 35 k-points, bands at 33 k-points) and 6.4 min (110 atoms, 9 k-points, bands at 12 k-points) on 16 vCPUs (AMD EPYC).", "r²SCAN+rVV10 single point with band energies (11 atoms, 64 k-points, bands at 1 k-point): 14 s on 4 vCPUs (AMD EPYC).", "HSE06 single point with band energies (11 atoms, 64 k-points, bands at 1 k-point): 29 s on 16 vCPUs (AMD EPYC).", "HSE06 single point, 2 runs (cell with vacuum): 20 s (11 atoms, 12 k-points) and 6.4 min (66 atoms, 4 k-points) on 16 vCPUs (AMD EPYC).", "Together these used 21 vCPU-hours.", "These runs were for 9 cuts of its faces together."]}}